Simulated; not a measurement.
{"formula": "Sr3PtI3", "space_group": "P2_1/m", "property": "Bader charges", "method": {"name": "r²SCAN+rVV10, with Bader's analysis of the density", "program": "our DFT code", "known_error": "In our tests on over 100 crystals, our DFT code's and VASP's mean charges of an element differed by 0.01 e in the median, and by about 0.3 e at most, in perchlorates, where our DFT code's match a calculation with all the electrons."}, "notes": ["Sites are numbered by element in the order of the structure's list, and are given only where an element's atoms differ by 0.05 e or more.", "A Bader charge is not an oxidation state: in a salt it's usually smaller, and in an alloy it also counts how the atoms share the space.", "Our own script averages the atoms' charges, and gives any maximum of the density on a bond between two like atoms of a non-metal or metalloid to those atoms.", "Electrons between the atoms, as in an electride, count as an atom's unless the density has a maximum there.", "The values leave out spin–orbit coupling.", "The remaining notes are on the crystal's structure and ground state.", "Without a U, r²SCAN+rVV10 can turn an insulating oxide or halide with moments into a metal."], "caution": "The crystal's structure or ground state is in some doubt; see the notes after the results.", "values": {"mean_charges_e": {"Sr": 1.43, "Pt": -1.9, "I": -0.8}, "charges_of_unlike_sites_e": {"Sr1": 1.39, "Sr2": 1.48, "Sr3": 1.43, "I1": -0.8, "I2": -0.84, "I3": -0.76}, "mean_basin_volumes_Å3": {"Sr": 20.4, "Pt": 44.2, "I": 53.5}}, "structure": {"cell": {"a": 9.284, "b": 4.505, "c": 12.834, "beta": 92.85}, "sites": [["Sr", "2e", 0.1012, 0.25, 0.3886], ["Sr", "2e", 0.1351, 0.25, 0.8598], ["Sr", "2e", 0.6645, 0.25, 0.3699], ["Pt", "2e", 0.1192, 0.25, 0.6255], ["I", "2e", 0.1278, 0.25, 0.1238], ["I", "2e", 0.6139, 0.25, 0.6301], ["I", "2e", 0.6136, 0.25, 0.116]], "relaxed_in": "r²SCAN+rVV10", "starting_structure": "a calculated one from the Alexandria database"}, "ground_state": {"method": "r²SCAN+rVV10", "program": "our DFT code", "energy_above_hull_meV_per_atom": 26, "magnetic_order": "ferromagnetic", "kind_of_order_is_decided_in_this_method": false}, "notes_on_the_results": {"notes": ["The remaining notes are on the crystal's structure and ground state.", "The magnetic order is undecided, since a rougher run with opposed spins, which are slight within the atomic spheres, ended near or below parallel spins and wasn't followed up. DFT often gives a metal weak moments that the real one lacks, so this one's may not be real."]}, "run_times": {"this_property": ["Our DFT code, r²SCAN+rVV10 single point with Bader charges (14 atoms, 168 k-points, spin-polarised): 14 min on 16 vCPUs (Intel Xeon)."]}}